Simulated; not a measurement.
{"formula": "K3NaU2Se6", "space_group": "C2/m", "property": "plasma frequency and Fermi velocity", "method": {"name": "r²SCAN+rVV10", "program": "The DFT code and BoltzTraP2 26.3.1", "known_error": "In our tests on 28 metals, its plasma frequencies missed the measured ones by 13% in the median and were mostly too high, most of all in the magnets Fe and FeSn, at 1.7 and 2.6 times the measured."}, "notes": ["BoltzTraP2 interpolated the bands from 4044 irreducible k-points. The sums over the Fermi surface are at 300 K, without spin–orbit coupling. The plasma frequency is Drude's, unscreened. All electrons are taken to have one mean free path λ, which isn't calculated. Correlations that make electrons heavier are left out.", "In reality an actinide's 5f bands are much changed by spin–orbit coupling and by correlation, which are left out, so these figures are only a rough guide wherever those bands reach the Fermi level.", "These are the figures of the magnetic order that is given, and can change much with that order.", "The remaining notes are on the crystal's structure and ground state.", "A partly filled 5f shell has several states in r²SCAN, and a calculation can end in one that is up to 0.1 eV per atom above the lowest, with another gap and another ranking of the magnetic orders.", "The ground state's moments on uranium are the spins alone, without the orbital moments that spin–orbit coupling brings. The real moments on uranium, and their order, may be quite different, or they may vanish.", "r²SCAN puts the filled 5f levels of uranium too high and the empty ones too low, which can close a gap, and then makes its magnetic order unreliable.", "The ground state's two gaps alone don't show whether spin–orbit coupling has inverted the bands.", "r²SCAN+rVV10 can give a metal moments that are too large, or that the real one lacks, and can choose the wrong order."], "caution": "Some of these results are doubtful; see the notes after them.", "values": {"plasma_frequency_eV": 0.35, "rms_fermi_velocity_1e5_m_per_s": 1.07, "resistivity_times_mean_free_path_1e-16_ohm_m2": 452, "lowest_plasma_frequency_eV": 0.06, "highest_plasma_frequency_eV": 0.46, "resistivity_times_mean_free_path_along_best_axis_1e-16_ohm_m2": 271, "resistivity_times_mean_free_path_along_worst_axis_1e-16_ohm_m2": null, "spin_polarisation_of_current_percent": 100}, "structure": {"cell": {"a": 7.356, "b": 12.734, "c": 7.904, "beta": 108}, "sites": [["K", "2a", 0, 0, 0], ["K", "4g", 0, 0.3421, 0], ["Na", "2d", 0, 0.5, 0.5], ["U", "4h", 0, 0.1675, 0.5], ["Se", "4i", 0.215, 0, 0.7063], ["Se", "8j", 0.2481, 0.3223, 0.7102]], "relaxed_in": "r²SCAN+rVV10", "starting_structure": "a calculated one from the Alexandria database"}, "ground_state": {"method": "r²SCAN+rVV10", "program": "dft", "energy_above_hull_meV_per_atom": 0, "magnetic_order": "ferromagnetic"}, "notes_on_the_results": {"notes": ["The plasma frequency is 0.46 eV along a, 0.40 along b and 0.06 normal to the ab plane, with a root mean square of 0.35.", "The resistivity times λ is 271 × 10⁻¹⁶ Ω m² along a, 350 along b and 12000 normal to the ab plane, with a harmonic mean of 452. A product of over 999 isn't given as a value, since it is only rough, and the k-mesh's noise can make it far too low.", "The mean plasma frequency is 0.35 eV for the majority spin and 0.00 eV for the minority spin, which add in squares. In these sums the two spins have 0.12 and 0.00 states per eV and atom. With one relaxation time, the current's spin polarisation is 100%, in favour of the majority spin.", "A plasma frequency under 0.2 eV may be mostly the k-mesh's noise.", "In this method it has few carriers, whose number rests on a slight overlap of the bands, so these figures are only rough.", "The remaining notes are on the crystal's structure and ground state.", "The gap depends on the magnetic order: on the k-points of the final runs in r²SCAN+rVV10, an order with opposed spins at +19.5 meV per U has a gap of about 0.4 eV, where the given order has none.", "The ground state's bands, in r²SCAN+rVV10, touch or overlap only slightly, and that functional can close a real gap."]}, "run_times": {"this_property": ["r²SCAN+rVV10 single point with band energies, 15 runs (12 atoms, 384 k-points, spin-polarised): from 88 s (bands at 320 k-points) to 17 min (bands at 690 k-points) on 16 vCPUs, summing to 1.9 h.", "BoltzTraP2, band interpolation and Boltzmann transport, 4 runs (12 atoms, 4 bands): from 2 s (75 irreducible k-points) to 7 s (1,379 irreducible k-points) on 4 vCPUs, summing to 14 s.", "BoltzTraP2, band interpolation and Boltzmann transport (12 atoms, 4 bands, 4,044 irreducible k-points): 42 s on 32 vCPUs (AMD EPYC).", "Together these used 31 vCPU-hours."]}}